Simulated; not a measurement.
{"formula": "Al4SiC4", "space_group": "P6_3mc", "property": "point defect", "of": {"defect": "interstitial Si"}, "method": {"name": "HSE06 supercell at one k-point, with the atoms held where r²SCAN left them after a search in PBEsol, and corrected for its size", "program": "VASP 6.6.1, with our DFT code for the band gap and the permittivities, and pydefect 0.10.1 for the correction", "known_error": "This sort of defect wasn't checked systematically, but donors' levels deeper than 0.1 eV were 0.3 eV from measured ones on average, and anion vacancies' 0.5 eV."}, "notes": ["Charges from +4 to 0 were calculated, in a supercell of 126 atoms whose images lie 8.7 Å apart. There, at one mean-value k-point, away from Γ, VASP relaxed 19 defect structures with PBEsol, and then, with r²SCAN, the best at each charge that the defect held. A relaxation stops, often at its first step in the second functional, once it is predicted to gain under 4 meV more in the first or 8 meV in the second, and that gain is counted. One that runs out of steps may have up to 50 meV left. The size correction (after Kumagai and Oba) uses a static permittivity of 13.6 to 16.2 by axis.", "Only its likeliest places were calculated, so a lower one may have been missed.", "The remaining notes are on the crystal's structure and ground state.", "The gap in r²SCAN is typically 20 to 30% too narrow, by our tests."], "caution": "Some of these results are doubtful; see the notes after them.", "structure": {"cell": {"a": 3.276, "c": 21.689}, "sites": [["Al", "2a", 0, 0, 0], ["Al", "2b", "1/3", "2/3", 0.0849], ["Al", "2b", "1/3", "2/3", 0.3035], ["Al", "2b", "1/3", "2/3", 0.8956], ["Si", "2a", 0, 0, 0.1858], ["C", "2a", 0, 0, 0.1], ["C", "2a", 0, 0, 0.3488], ["C", "2b", "1/3", "2/3", 0.2132], ["C", "2b", "1/3", "2/3", 0.9836]], "relaxed_in": "r²SCAN", "starting_structure": "a measured one from the Crystallography Open Database"}, "values": {"stable_charges": null, "transition_levels": null}, "ground_state": {"method": "r²SCAN", "program": "our DFT code", "energy_above_hull_meV_per_atom": 51, "magnetic_order": "none"}, "notes_on_the_results": {"notes": ["VASP then ran HSE06 on three of the defect's structures and on the perfect cell, with the atoms held. Those are the states that were stable in r²SCAN or might become so, and the hybrid hasn't tested any other charge. The valence-band top is the perfect cell's highest level, moved by r²SCAN's step from its k-point to the true top, and the gap of 1.9 eV is HSE06's by our DFT code.", "Its levels in HSE06 aren't settled, since not every run finished soundly.", "Counting from the valence-band top, the study from r²SCAN's energies, in the same gap, has (+4/+2) unsettled at 0.58 eV; (+2/+1) shallow, about 0.088 eV from the conduction-band bottom by a hydrogen-like model; (+1/0) shallow, about 0.022 eV from the conduction-band bottom by a hydrogen-like model.", "These further numbers aren't settled. By HSE06's own states, at +2 and +1, the charge is +2 throughout the gap.", "The remaining notes are on the crystal's structure and ground state.", "Learned potentials relaxed some other structures of this formula and put them higher, and DFT didn't calculate them, so one may still be lower."]}, "run_times": {"this_property": ["Our DFT code, r²SCAN single point (18 atoms, 98 k-points): 9 s on 4 vCPUs (Intel Xeon).", "Our DFT code, HSE06 single point (18 atoms, 128 k-points): 42 s on 16 vCPUs (AMD EPYC).", "Our DFT code, r²SCAN single point with band energies (18 atoms, 162 k-points, bands at 4 k-points): 12 s on 4 vCPUs (AMD EPYC).", "Our DFT code, r²SCAN DFPT Γ-point phonons, permittivity and Born charges with their ground state (18 atoms, 128 k-points, further k-points of its own for the field's response): 30 s on 16 vCPUs (AMD EPYC).", "pydefect, finite-size charge corrections, 18 runs: 3 to 4 s each on 4 vCPUs (AMD EPYC), summing to 60 s.", "Its runs, timed or not, include those on the perfect crystal, and the semilocal search for the defect's structures."]}}